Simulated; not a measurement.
{"formula": "SrCaAu", "space_group": "Pnma", "property": "plasma frequency and Fermi velocity", "method": {"name": "r²SCAN", "program": "The DFT code and BoltzTraP2 26.3.1", "known_error": "In our tests on 28 metals, its plasma frequencies missed the measured ones by 13% in the median and were mostly too high, most of all in the magnets Fe and FeSn, at 1.7 and 2.6 times the measured."}, "notes": ["BoltzTraP2 interpolated the bands from 672 irreducible k-points. The sums over the Fermi surface are at 300 K, without spin–orbit coupling. The plasma frequency is Drude's, unscreened. All electrons are taken to have one mean free path λ, which isn't calculated. Correlations that make electrons heavier are left out."], "values": {"plasma_frequency_eV": 2.88, "rms_fermi_velocity_1e5_m_per_s": 3.71, "resistivity_times_mean_free_path_1e-16_ohm_m2": 23.7, "lowest_plasma_frequency_eV": 2.57, "highest_plasma_frequency_eV": 3.31, "resistivity_times_mean_free_path_along_best_axis_1e-16_ohm_m2": 19.0, "resistivity_times_mean_free_path_along_worst_axis_1e-16_ohm_m2": 29.2}, "structure": {"cell": {"a": 8.23, "b": 4.744, "c": 9.699}, "sites": [["Sr", "4c", 0.0253, 0.25, 0.1714], ["Ca", "4c", 0.143, 0.25, 0.5655], ["Au", "4c", 0.2701, 0.25, 0.8758]], "relaxed_in": "r²SCAN", "starting_structure": "a guess, made by putting other elements into another crystal's structure, and relaxing or resizing it with learned potentials"}, "ground_state": {"method": "r²SCAN", "program": "dft", "energy_above_hull_meV_per_atom": 8, "magnetic_order": "none"}, "notes_on_the_results": {"notes": ["The plasma frequency is 3.31 eV along b, 2.69 along c and 2.57 along a, with a root mean square of 2.88. On their own k-mesh, these sums have 0.72 states per eV and atom at the Fermi level.", "The resistivity times λ is 19.0 × 10⁻¹⁶ Ω m² along b, 25.4 along a and 29.2 along c, with a harmonic mean of 23.7.", "The remaining notes are on the crystal's structure and ground state.", "The crystal lies 8 meV per atom above another structure of this formula, one from Alexandria in space group Pbca."]}, "run_times": {"this_property": ["r²SCAN single point with band energies, 7 runs (12 atoms, 112 k-points): from 10 s (bands at 45 k-points) to 27 s (bands at 672 k-points) on 16 vCPUs (AMD EPYC), summing to 2.3 min.", "BoltzTraP2, band interpolation and Boltzmann transport, 4 runs (12 atoms, 9 bands): from 3 s (252 irreducible k-points) to 8 s (672 irreducible k-points) on 4 vCPUs (AMD EPYC), summing to 21 s.", "Together these used 38 vCPU-minutes."]}}